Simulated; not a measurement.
{"step": "Si• + H₂S → Si–SH + H", "site": "a dangling bond on Si, backed by three O", "place": "3.6 Å into the amorphous SiO₂ from interface 2, Si(001) under SiO₂", "stack": "SiO₂ on Si(001) (model 3)", "series": ["a molecule that passivates one dangling bond and frees an H atom (at H113, a dangling bond on Si, backed by three O) in a stack of SiO₂ on Si(001) (model 3), by the molecule", "X• + H₂S → X–SH + H (X is the site's own atom), at the dangling bond that H113 leaves in a stack of SiO₂ on Si(001) (model 3), and in stacks of the same bonding, by the channel's share of Ge"], "model": "The clean cell has 208 atoms and is 10.9 × 10.9 Å in the plane. It repeats 18 Å of Si and 12 Å of amorphous SiO₂, with no vacuum. In the plane the Si has r²SCAN's lattice constant (a = 5.444 Å). The film is one small, fully bonded network of about 2.2 g/cm³, which stands in for the glass. The channel's atoms with one, two and three bonds to O number 2, 5 and 2 at interface 1, and 2, 5 and 0 at interface 2. The cell is one of 48 networks that were annealed by switching bonds under a model of springs, with six H atoms on chosen sorts of site. The learned potential PET-MAD relaxed the lowest, and r²SCAN chose among eight for a low energy, a clean gap, a small field in the channel and a usual density. The cell was aged until 47 anneals and pushes with PET-MAD proposed nothing that r²SCAN put 0.01 eV lower. r²SCAN then relaxed its atoms and its period. A real interface has many local structures, and this is only one. The disorder of so small a cell leaves a built-in field of about 0.5 V/nm in the film, in HSE06, which shifts its levels with depth.", "method": "Plane-wave PAW DFT in our DFT code, with waves that fade out about a cutoff of 510 eV and end at 561, the one k-point (¼, ¼, ¼) and 0.01 eV of Gaussian smearing. A model of springs sketched routes for this step, with its possible partners and the sides from which they meet. A learned potential followed those, and proposed 4 routes. The meta-GGA r²SCAN took a single point at each one's top, and relaxed the ends of each, with all atoms free in a fixed lattice. It ran a climbing-image nudged elastic band of five inner images on 2 of them, and the one with about the lowest top is given, with a preference for the named bonds and for low ends. The screened hybrid HSE06 then relaxed that route's ends and band again. The values in the double range-separated hybrid HISS and the long-range corrected hybrid LC-ωPBE are single points on HSE06's structures. The values in r²SCAN+rVV10 and the GGA RPBE are single points on r²SCAN's structures. The periodic images of each stage's fitted dipole are removed by this study's own model of layered dielectrics. Every functional's start, top and end were solved with a search for lower electronic states. This is one step at one site of one model, and another mechanism can be lower. The energies have no vibrations, tunnelling or temperature.", "known_errors": "Against 10 measured activation energies of H₂'s reaction with dangling bonds and of the H's loss, with zero-point terms, HSE06 was 0.35 eV off on average (16% of their size). That missed our marks, but beat predicting no change between like cases. The others' mean misses were: HISS 0.36 eV (17%), r²SCAN 0.39 eV (18%). At the Si and Ge of a channel, its barriers counted from H₂ in the gas were on average 0.33 eV too low (21%), and its energies to free an H atom 0.48 eV too high (18%). Some of the measured barriers count from H₂ dissolved in the oxide, which could move that first error by 0.1 eV (6%) either way. Those are all in Si, SiGe, SiC or SiO₂, and no other material's, passivant's or step's energy was checked. In 162 cases drawn at random, a wider search from another seed found a top over 0.1 eV lower in r²SCAN for 11, by up to 1.05 eV (65% of its barrier). In 124 cases, VASP's r²SCAN barrier on the same structures differed by 0.01 eV on average (0.9%). A site alone was relaxed once from the clean stack's structure, with no search for lower forms. ", "notes": ["In RPBE the top's final energy lies 0.07 eV under an end's, which stands for it."], "conventions": "The reaction energy is the end's less the start's. Each is this route's own local minimum, with the reactants or the products side by side, and their lowest form can lie well under it. Atoms keep their numbers in the clean stack, but for added ones and the site's own H, which follow those, and z runs across the layers. Each near atom is given in one periodic image, so a bond may cross the cell's edge. An IAO charge is an atom's charge in our DFT code's intrinsic atomic orbitals.", "bonds_in_HSE06": {"broken": ["S209–H211"], "formed": ["Si112–S209"]}, "barrier_eV": {"HSE06": 0.19, "HISS": 0.21, "LC-ωPBE": 0.27, "r²SCAN": 0.14, "r²SCAN+rVV10": 0.15, "RPBE": 0.27}, "reverse_barrier_eV": {"HSE06": 0.1, "HISS": 0.2, "LC-ωPBE": 0.25, "r²SCAN": 0.07, "r²SCAN+rVV10": 0.08, "RPBE": 0.0}, "reaction_energy_eV": {"HSE06": 0.09, "HISS": 0.01, "LC-ωPBE": 0.02, "r²SCAN": 0.07, "r²SCAN+rVV10": 0.06, "RPBE": 0.27}, "eV over the neutral dangling bond alone and H₂S in the gas": {"start": {"HSE06": 0.07, "HISS": 0.06, "LC-ωPBE": 0.14, "r²SCAN": -0.14, "r²SCAN+rVV10": -0.44, "RPBE": 0.37}, "top": {"HSE06": 0.26, "HISS": 0.27, "LC-ωPBE": 0.4, "r²SCAN": 0.0, "r²SCAN+rVV10": -0.29, "RPBE": 0.63}, "end": {"HSE06": 0.16, "HISS": 0.07, "LC-ωPBE": 0.15, "r²SCAN": -0.07, "r²SCAN+rVV10": -0.38, "RPBE": 0.63}}, "agreement_of_the_functionals": {"spread_of_the_barrier": "0.13 eV, or 68% of HSE06's barrier", "all_give_the_reaction_energy_one_sign": true}, "paths": {"HSE06": {"distance_along_it_angstrom": [0.0, 0.57, 1.22, 1.73, 2.24, 2.72, 3.16], "uncorrected_energy_eV": [0.0, 0.02, 0.08, 0.19, 0.13, 0.1, 0.09], "lengths_angstrom": {"Si112–S209": [2.94, 2.84, 2.55, 2.17, 2.12, 2.11, 2.11], "S209–H211": [1.35, 1.35, 1.39, 1.76, 2.33, 2.55, 2.76]}}, "r²SCAN": {"distance_along_it_angstrom": [0.0, 0.61, 1.09, 1.64, 2.04, 2.44, 2.87], "uncorrected_energy_eV": [0.0, 0.01, 0.06, 0.14, 0.1, 0.08, 0.07], "lengths_angstrom": {"Si112–S209": [2.96, 2.82, 2.58, 2.21, 2.13, 2.12, 2.12], "S209–H211": [1.35, 1.36, 1.39, 1.69, 2.15, 2.33, 2.57]}}}, "hydrogen's_vibrations_in_r²SCAN": {"moving_atoms_with_all_others_held": ["H211"], "harmonic_modes_per_cm": {"start": [302, 820, 2575], "top": [274, 467, 578], "end": [183, 225, 395]}, "note": "The top's unstable mode needs atoms that are held here, so it isn't among these, and the top's zero-point term keeps a mode too many.", "zero_point_energy_to_add_eV": {"barrier": {"H": -0.147, "D": -0.104}, "reverse_barrier": {"H": 0.032, "D": 0.023}, "reaction_energy": {"H": -0.179, "D": -0.127}}}, "rates": {"about": "Estimates as (kT/h) exp(−barrier/kT), with any zero-point term above, and with no entropy or tunnelling. They are for atoms that already lie as at that end, so the supply of a reactant isn't in them. A barrier under 0.15 eV has none, nor has a path with no top between its ends, or an end that is held or that lies over a dip. The isotope ratio is from the harmonic partition functions of the modes above. An error of 0.1 eV is a factor of 18 at 125 °C, and of 6 at 400 °C.", "reverse at 125 °C": {"log10_per_second": {"HISS": 10.0, "LC-ωPBE": 9.3}, "spread_in_decades": 0.7, "rate_over_that_with_D_for_every_moving_H": 0.9}, "reverse at 400 °C": {"log10_per_second": {"HISS": 11.4, "LC-ωPBE": 11.0}, "spread_in_decades": 0.4, "rate_over_that_with_D_for_every_moving_H": 1.0}}, "electrons_in_HSE06": {"gap of Si, eV": 1.13, "start": {"iao_charges": {"S209": -0.16, "H210": 0.14, "H211": 0.12, "Si112": 1.34}, "hirshfeld_spins": {"Si112": 0.57, "S209": 0.14}, "localised orbitals over the valence edge of Si": [{"eV": -2.1, "spin": "down", "filling": 1.0, "largest_shares": {"S209": 0.66}}, {"eV": 0.07, "spin": "up", "filling": 1.0, "largest_shares": {"Si112": 0.47, "S209": 0.17, "O199": 0.1}}]}, "top": {"iao_charges": {"S209": -0.19, "H210": 0.14, "H211": -0.1, "Si112": 1.56}, "hirshfeld_spins": {"H211": 0.47, "S209": 0.24, "Si112": 0.12}, "localised orbitals over the valence edge of Si": [{"eV": -2.5, "spin": "down", "filling": 1.0, "largest_shares": {"S209": 0.57}}, {"eV": 0.22, "spin": "up", "filling": 1.0, "largest_shares": {"H211": 0.44, "S209": 0.27, "Si112": 0.13}}]}, "end": {"iao_charges": {"S209": -0.33, "H210": 0.14, "H211": -0.01, "Si112": 1.6}, "hirshfeld_spins": {"H211": 0.79}, "localised orbitals over the valence edge of Si": [{"eV": -2.08, "spin": "down", "filling": 1.0, "largest_shares": {"S209": 0.66}}, {"eV": -1.61, "spin": "up", "filling": 1.0, "largest_shares": {"S209": 0.41, "H211": 0.25}}]}}, "ends_in_HSE06": {"start": [{"atom": "S209", "bonds_angstrom": {"H210": 1.342, "H211": 1.347}, "bond_angles_degrees": [92.3]}, {"atom": "H210", "bonds_angstrom": {"S209": 1.342}}, {"atom": "H211", "bonds_angstrom": {"S209": 1.347}}, {"atom": "Si112", "bonds_angstrom": {"O195": 1.632, "O199": 1.64, "O151": 1.654}, "bond_angles_degrees": [104.4, 106.8, 111.3]}], "end": [{"atom": "S209", "bonds_angstrom": {"H210": 1.344, "Si112": 2.111}, "bond_angles_degrees": [93.8]}, {"atom": "H210", "bonds_angstrom": {"S209": 1.344}}, {"atom": "H211", "bonds_angstrom": {}}, {"atom": "Si112", "bonds_angstrom": {"O195": 1.616, "O199": 1.619, "O151": 1.632, "S209": 2.111}, "bond_angles_degrees": [106.8, 107.4, 108.0, 109.8, 112.2, 112.4]}]}, "near_atoms_in_HSE06_angstrom": {"start": {"H211": [-0.02, -0.67, -0.47], "S209": [-0.16, -0.31, 0.82], "H210": [-1.3, 0.36, 0.56], "O158": [1.6, 2.2, -0.74], "O172": [1.04, 0.47, -2.74], "O206": [1.27, -2.0, -1.97], "Si127": [1.08, 2.03, -2.26], "O114": [-2.09, 2.51, -0.37], "H115": [-1.68, 2.98, 0.36], "Si135": [2.02, -0.8, -2.78], "O157": [-0.39, 2.62, -2.45], "O145": [-2.86, -2.05, -0.68], "Si112": [-1.54, -1.75, 2.97], "O143": [1.83, -2.4, 2.27], "Si124": [-1.85, 3.03, -1.88], "O192": [-2.94, -0.43, -2.71], "O195": [-2.37, -2.62, 1.87], "Si117": [0.92, -3.54, -2.36], "Si121": [-2.99, -3.15, 0.49], "O151": [-0.4, -2.8, 3.55], "O183": [-0.6, -3.95, -2.0], "O178": [-0.51, 2.31, 3.86], "O162": [-2.88, 2.38, 2.7], "Si130": [0.9, -3.55, 2.96], "O199": [-2.61, -1.33, 4.14], "Si129": [-3.54, -0.45, 5.13]}, "top, those over 0.1 Å from the start": {"H211": [0.0, 0.0, 0.0], "S209": [-0.57, -0.35, 1.63], "H210": [-1.72, 0.2, 1.21], "Si112": [-1.58, -1.82, 2.88], "O195": [-2.48, -2.73, 1.89], "O199": [-2.55, -1.21, 4.03]}, "end, those over 0.1 Å from the start": {"H211": [-0.8, -0.13, -0.93], "S209": [-0.57, -0.31, 1.81], "H210": [-1.7, 0.27, 1.39], "Si112": [-1.57, -1.82, 2.89], "O195": [-2.46, -2.71, 1.88], "O199": [-2.55, -1.22, 4.03]}}, "other_routes_in_r²SCAN": ["Its top lies 0.04 eV over the given one's."], "run_times": ["r²SCAN relaxation in our DFT code (208 atoms): 37 s on 16 vCPUs (AMD EPYC).", "r²SCAN single point with a search for lower states in our DFT code, 5 runs (207 to 210 atoms): 67 to 301 s each on 16 vCPUs (AMD EPYC, AMD EPYC 9755, Intel Xeon).", "sketches of the reaction's routes from a model of springs: 5 s on 2 vCPUs (AMD EPYC).", "searches for saddles and their ends with a learned potential, and not DFT (210 atoms): 95 s on one shared H100.", "r²SCAN single point in our DFT code, 4 runs (210 atoms): 58 to 124 s each on 16 vCPUs (AMD EPYC, Intel Xeon).", "r²SCAN relaxation of a reaction's end in our DFT code, 9 runs (207 to 210 atoms): 64 to 562 s each on 16 vCPUs (AMD EPYC, Intel Xeon).", "r²SCAN elastic band in our DFT code, 2 runs (210 atoms): 1,564 to 8,350 s each on 16 vCPUs (AMD EPYC, Intel Xeon).", "HSE06 relaxation in our DFT code (208 atoms): 17 s on one H200.", "HSE06 single point with a search for lower states in our DFT code, 2 runs (207 to 208 atoms): 27 to 31 s each on one H200.", "HSE06 relaxation of a reaction's end in our DFT code, 2 runs (210 atoms): 1,039 to 2,164 s each on 16 vCPUs (AMD EPYC 9755, Intel Xeon).", "HSE06 elastic band in our DFT code (210 atoms): 5,160 s on 32 vCPUs (Intel Xeon).", "HSE06 single point with a search for lower states in our DFT code, 3 runs (210 atoms): 30 to 35 s each on one H100.", "HSE06 relaxation of a reaction's end in our DFT code (207 atoms): 17 s on one H200.", "HISS single point with a search for lower states in our DFT code, 3 runs (210 atoms): 41 to 42 s each on one H100.", "HISS single point with a search for lower states in our DFT code, 2 runs (207 to 208 atoms): 50 to 53 s each on one H200.", "RPBE single point with a search for lower states in our DFT code, 5 runs (207 to 210 atoms): 53 to 285 s each on 16 vCPUs (AMD EPYC, Intel Xeon, Intel Xeon 6975P-C).", "r²SCAN+rVV10 single point with a search for lower states in our DFT code, 5 runs (207 to 210 atoms): 80 to 253 s each on 16 vCPUs (AMD EPYC, Intel Xeon, Intel Xeon 6975P-C).", "LC-ωPBE single point with a search for lower states in our DFT code, 3 runs (210 atoms): 59 to 61 s each on one H100.", "LC-ωPBE single point with a search for lower states in our DFT code, 2 runs (207 to 208 atoms): 52 to 59 s each on one H200.", "r²SCAN displacements of hydrogen in our DFT code, 3 runs (210 atoms): 441 to 713 s each on 16 vCPUs (AMD EPYC 9755, Intel Xeon)."]}